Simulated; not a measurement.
{"material": "amorphous Al₇₀Mg₃₀ oxide", "family": "amorphous high-κ oxides", "design": {"base": "Al", "second": "Mg", "second_percent": 30, "third": null, "third_percent": 0, "fourth": null, "fourth_percent": 0, "nitrogen": 0}, "nominal_atomic_percent": {"Al": 29.79, "Mg": 12.77, "O": 57.45}, "method": "One cell of this glass, which learned potentials quenched from the melt and DFT then relaxed. One cell's values scatter about the glass's. Springs kept the hot anions from pairing. So fast a quench leaves more disorder than a real glass has, and the composition may really crystallise or unmix. VASP then calculated the cells in r²SCAN+rVV10 at one k-point, without spin. A cell counts as relaxed if no force is over 0.15 eV/Å. A learned potential proposes how the ions follow a strain or a field, and directions in which it slides are pinned. That can leave one cell's modulus a fifth too high. The moduli are Voigt's averages, an upper bound. Neighbours are counted within 1.32 times the cation's usual distance to its three nearest anions, and their means are over the cations. The mean bond length averages each kind of bond's median. The formation energy is from the elements' crystals and molecules, whose runs had their own cutoff and k-meshes, with no correction. The electrons' responses are plain r²SCAN's. The spectrum is of independent electrons on a finer mesh, with the empty bands raised by HSE06's shift. Tauc's line is fitted where α is 30,000 to 200,000 per cm, and no gap is given where it ends well below the cells' lowest transitions. The index is at 633 nm, from ε∞ in a finite field, with that spectrum's dispersion.", "check_against_measurements": {"summary": "Against measurements on dense films and bulk glasses of oxides and oxynitrides, this method's mean error, and its root-mean-square error in a change, were: density 1% low and 5% (45 cases); Young's modulus 18% low and 21% (29 cases); index 1% high and 3% (34 cases); dielectric constant κ 3% low and 37% (76 cases); Tauc gap 13% low and 23% (31 cases, and 1 with no value). Over amorphous materials of all sorts, they were 1% high and 2% for 50 bond lengths, and 1% high and 13% for 53 coordination numbers. No formation energy or thermal conductivity was compared.", "properties": {"density": {"bar": "met", "least_change_taken_as_resolved": "12%"}, "Young's modulus": {"bar": "missed, with an error in a change of 21% (23% among films), against a bar of 11% and 64% for predicting no change", "least_change_taken_as_resolved": "26%"}, "refractive index": {"bar": "missed, with an error in a change of 4.1% among films, against a bar of 3.5% and 19% for predicting no change", "least_change_taken_as_resolved": "7%"}, "dielectric constant κ": {"bar": "missed, with an error in a change of 37% (45% among films), against a bar of 15% and 90% for predicting no change", "least_change_taken_as_resolved": "57%"}, "Tauc gap": {"bar": "missed, with an error in a change of 23%, against a bar of 9% and 39% for predicting no change", "least_change_taken_as_resolved": "26%"}, "mean bond length": {"bar": "missed, with an error in a change of 2.7% among films, against a bar of 2% and 22% for predicting no change", "least_change_taken_as_resolved": "4%"}, "mean coordination number": {"bar": "missed, with an error in a change of 13% (15% among films), against a bar of 10% and 69% for predicting no change", "least_change_taken_as_resolved": "17%"}}}, "atoms_in_the_cell": {"Al": 30, "Mg": 13, "O": 58}, "density_g_per_cm3": 3.033, "youngs_modulus_gpa": 137.89, "mean_coordination": 4.581, "mean_bond_length_angstrom": 1.869, "formation_energy_ev_per_atom": -3.159, "static_dielectric_constant": 8.365, "refractive_index": 1.659, "tauc_gap_ev": 5.206, "bulk_modulus_gpa": 108.261, "shear_modulus_gpa": 53.54, "electronic_dielectric_constant": 2.71, "hse06_gap_between_levels_at_gamma_ev": 5.522, "failures": [], "structure_from_the_learned_potential": {"cubic_cell_side_angstrom": 10.407, "positions_angstrom": {"Al": [[1.394, 2.651, 9.066], [4.996, 4.167, 1.399], [5.541, 5.384, 6.214], [8.483, 5.139, 5.225], [6.495, 2.992, 6.682], [8.461, 1.016, 1.063], [0.423, 5.184, 8.361], [0.94, 4.116, 4.136], [10.291, 3.339, 1.664], [4.101, 7.417, 8.061], [5.519, 1.014, 5.262], [1.992, 6.673, 2.683], [2.491, 8.671, 5.96], [6.776, 1.305, 8.672], [0.593, 10.093, 10.306], [4.672, 8.475, 3.424], [5.215, 0.259, 1.23], [0.637, 0.125, 7.378], [6.18, 6.014, 3.363], [7.379, 3.416, 10.194], [8.794, 5.554, 0.209], [9.707, 2.756, 6.671], [2.828, 5.401, 10.15], [5.912, 9.292, 9.356], [0.338, 8.972, 3.83], [2.613, 2.548, 1.734], [3.375, 8.139, 0.603], [9.889, 7.494, 6.379], [8.552, 8.712, 8.65], [10.384, 0.929, 2.981]], "Mg": [[6.634, 7.358, 1.005], [0.291, 7.501, 0.54], [2.142, 5.617, 6.032], [4.103, 3.527, 4.588], [7.28, 9.645, 3.362], [9.368, 6.375, 3.03], [3.933, 0.459, 8.089], [7.349, 3.086, 3.154], [8.088, 0.059, 6.42], [7.145, 6.336, 8.331], [2.366, 1.914, 6.17], [3.245, 0.293, 3.48], [4.342, 3.449, 8.512]], "O": [[6.74, 10.205, 5.106], [4.602, 9.049, 8.22], [10.15, 6.066, 9.673], [9.687, 9.431, 7.165], [5.004, 8.897, 0.573], [8.023, 1.725, 9.942], [8.99, 2.125, 2.496], [3.43, 7.718, 2.37], [10.38, 3.454, 8.163], [6.275, 2.616, 4.792], [3.755, 3.636, 2.565], [2.926, 7.212, 6.823], [0.757, 0.864, 9.009], [4.062, 4.166, 10.335], [3.833, 1.479, 4.918], [7.246, 4.779, 6.447], [7.348, 10.039, 8.294], [7.062, 7.96, 9.589], [1.127, 2.511, 2.937], [2.883, 2.16, 8.181], [9.285, 9.978, 3.693], [1.858, 5.731, 4.103], [10.201, 0.528, 1.207], [10.342, 4.709, 2.754], [2.073, 4.683, 8.747], [6.318, 7.781, 3.219], [3.638, 8.943, 4.725], [0.825, 8.333, 5.396], [5.587, 1.311, 7.078], [5.073, 10.129, 2.967], [7.621, 5.022, 3.66], [5.599, 5.765, 1.746], [8.102, 2.05, 6.9], [0.422, 6.057, 6.889], [9.075, 6.767, 4.941], [1.36, 2.978, 0.472], [4.789, 3.875, 6.625], [5.432, 6.467, 7.52], [8.554, 7.323, 7.543], [1.897, 6.102, 1.03], [2.306, 10.113, 6.973], [9.755, 3.889, 5.282], [9.047, 3.859, 0.547], [0.4, 1.465, 6.278], [5.442, 0.636, 9.77], [7.097, 0.073, 1.549], [0.49, 7.683, 2.638], [5.016, 5.605, 4.591], [1.362, 10.351, 3.504], [6.422, 3.137, 1.339], [1.873, 8.964, 0.273], [7.307, 5.174, 9.809], [3.625, 6.928, 9.691], [9.761, 8.936, 9.887], [8.554, 6.817, 1.364], [2.159, 3.685, 5.398], [6.352, 3.073, 8.655], [3.54, 1.093, 1.507]]}}, "structure_relaxed_by_dft": {"cubic_cell_side_angstrom": 10.398, "positions_angstrom": {"Al": [[1.387, 2.646, 9.062], [4.986, 4.162, 1.397], [5.534, 5.383, 6.21], [8.475, 5.134, 5.216], [6.485, 2.988, 6.674], [8.461, 1.016, 1.057], [0.42, 5.183, 8.35], [0.94, 4.115, 4.135], [10.285, 3.338, 1.663], [4.09, 7.409, 8.063], [5.509, 1.004, 5.258], [1.992, 6.663, 2.683], [2.487, 8.659, 5.958], [6.776, 1.307, 8.653], [0.598, 10.089, 10.3], [4.671, 8.466, 3.429], [5.217, 0.266, 1.224], [0.634, 0.124, 7.37], [6.179, 6.01, 3.356], [7.371, 3.414, 10.182], [8.79, 5.549, 0.213], [9.696, 2.752, 6.662], [2.819, 5.397, 10.145], [5.916, 9.289, 9.346], [0.339, 8.966, 3.829], [2.606, 2.548, 1.734], [3.384, 8.141, 0.605], [9.873, 7.489, 6.365], [8.551, 8.702, 8.636], [10.376, 0.931, 2.985]], "Mg": [[6.628, 7.344, 0.999], [0.285, 7.498, 0.547], [2.135, 5.605, 6.037], [4.091, 3.523, 4.587], [7.276, 9.636, 3.359], [9.361, 6.369, 3.024], [3.93, 0.458, 8.089], [7.342, 3.075, 3.149], [8.079, 0.049, 6.406], [7.136, 6.329, 8.323], [2.367, 1.908, 6.165], [3.245, 0.295, 3.469], [4.333, 3.451, 8.499]], "O": [[6.728, 10.183, 5.104], [4.601, 9.039, 8.217], [10.141, 6.066, 9.663], [9.677, 9.42, 7.162], [5.012, 8.893, 0.57], [8.019, 1.726, 9.926], [8.982, 2.123, 2.498], [3.427, 7.716, 2.366], [10.372, 3.451, 8.153], [6.269, 2.605, 4.787], [3.749, 3.633, 2.568], [2.908, 7.205, 6.831], [0.754, 0.868, 8.998], [4.053, 4.16, 10.326], [3.828, 1.476, 4.912], [7.237, 4.771, 6.438], [7.345, 10.031, 8.282], [7.065, 7.957, 9.581], [1.127, 2.508, 2.935], [2.878, 2.16, 8.179], [9.278, 9.972, 3.692], [1.862, 5.73, 4.111], [10.198, 0.534, 1.207], [10.339, 4.709, 2.752], [2.075, 4.69, 8.73], [6.316, 7.775, 3.212], [3.642, 8.937, 4.73], [0.824, 8.327, 5.394], [5.577, 1.31, 7.073], [5.064, 10.116, 2.957], [7.616, 5.013, 3.649], [5.596, 5.756, 1.741], [8.091, 2.045, 6.899], [0.412, 6.053, 6.876], [9.054, 6.769, 4.928], [1.359, 2.976, 0.471], [4.781, 3.871, 6.611], [5.412, 6.44, 7.536], [8.535, 7.316, 7.526], [1.886, 6.083, 1.036], [2.304, 10.103, 6.971], [9.746, 3.884, 5.274], [9.036, 3.855, 0.55], [0.398, 1.461, 6.268], [5.443, 0.638, 9.757], [7.092, 0.079, 1.545], [0.494, 7.676, 2.638], [5.016, 5.611, 4.586], [1.367, 10.339, 3.492], [6.411, 3.129, 1.335], [1.881, 8.959, 0.263], [7.301, 5.172, 9.803], [3.619, 6.923, 9.695], [9.758, 8.932, 9.877], [8.548, 6.815, 1.364], [2.155, 3.675, 5.396], [6.34, 3.075, 8.645], [3.55, 1.102, 1.497]]}}, "run_times": ["melt and quench on the learned potential PET-MAD-S 1.6 (with VASP's single points, to correct its pressure), 6 runs (99 to 101 atoms): 5,243 to 6,718 s each on 4 vCPUs (AMD EPYC, Intel Xeon).", "r²SCAN+rVV10 relaxation in VASP, 6 runs (99 to 101 atoms): 217 to 277 s each on 16 vCPUs (AMD EPYC).", "r²SCAN response to a field in VASP, 4 runs (101 atoms): 596 to 1,041 s each on 16 vCPUs (AMD EPYC).", "r²SCAN+rVV10 force constants in VASP, 4 runs (101 atoms): 514 to 866 s each on 16 vCPUs (AMD EPYC).", "r²SCAN+rVV10 elastic constants in VASP, 6 runs (99 to 101 atoms): 547 to 1,217 s each on 16 vCPUs (AMD EPYC, Intel Xeon).", "HSE06 levels in VASP, 4 runs (101 atoms): 83 to 197 s each on 16 vCPUs (AMD EPYC, Intel Xeon).", "r²SCAN optical spectrum in VASP, 4 runs (101 atoms): 398 to 662 s each on 16 vCPUs (AMD EPYC)."]}